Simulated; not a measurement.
{"formula": "Tl2NiVF6", "space_group": "Fm-3m", "property": "magnetic ground state among collinear orders", "method": {"name": "r²SCAN+U (U = 2.4 eV on Ni and 1 eV on V)", "program": "dft", "known_error": "On oxides and halides with a U in our tests, it told rightly whether a magnet has a net moment or is an antiferromagnet in 158 of 184, missed measured ordered moments by 0.3 μB on average, and gave an order to 10 of 11 that really have none. Its competing phases and elements may have used any of our builds. Put on one zero, their energies agreed within 0.13 meV per atom in nine of ten, but about one magnetic run in fifty ended in another state."}, "notes": ["The moments are spins alone, and a site's is that within a sphere whose radius is about 0.4 of its atom's shortest bond.", "The values with spin–orbit coupling rest on a further run, with no atom moved and the spins started along c. All the others leave it out.", "In our tests on five chlorides and bromides, the gap in r²SCAN with a U was up to 1.5 eV too narrow. We have tested no fluoride, whose gap may be several eV too narrow.", "With spin–orbit coupling a gap in r²SCAN+U is usually too narrow, so it needn't be nearer the real one than the gap without."], "caution": "Some of these results are doubtful; see the notes after them.", "structure": {"cell": {"a": 8.282}, "sites": [["Tl", "8c", 0.25, 0.25, 0.25], ["Ni", "4a", 0, 0, 0], ["V", "4b", 0.5, 0.5, 0.5], ["F", "24e", 0.2452, 0, 0]], "relaxed_in": "r²SCAN+U (U = 2.4 eV on Ni and 1 eV on V)", "starting_structure": "a calculated one from the Alexandria database"}, "values": {"magnetic_order": "ferromagnetic", "kind_of_order_is_decided_in_this_method": true, "net_moment_μB_per_formula_unit": 5.0, "magnetisation_T": 0.41, "site_moments_μB": {"Ni": 1.77, "V": 2.31, "F": 0.04}, "with_spin_orbit": {"sizes_of_spin_moments_μB": {"Ni": 1.77, "V": 2.31}, "net_spin_moment_μB_per_formula_unit": 5.0}, "without_it_on_the_same_k_points": {"sizes_of_spin_moments_μB": {"Ni": 1.77, "V": 2.31}, "net_spin_moment_μB_per_formula_unit": 5.0}, "list_of_orders": [{"order": "parallel spins", "energy_meV_per_magnetic_atom": 0}, {"order": "spins opposed in 1/6 of the Ni–V pairs at 4.14 Å", "energy_meV_per_magnetic_atom": 2.8}, {"order": "spins opposed in 1/4 of the Ni–V pairs at 4.14 Å", "energy_meV_per_magnetic_atom": 4.4}, {"order": "spins opposed in 1/3 of the Ni–V pairs at 4.14 Å", "energy_meV_per_magnetic_atom": 5.9}, {"order": "Ni opposed to V (spins opposed in all of the Ni–V pairs at 4.14 Å)", "energy_meV_per_magnetic_atom": 17.3}]}, "ground_state": {"method": "r²SCAN+U", "program": "dft", "energy_above_hull_meV_per_atom": 47}, "notes_on_the_results": {"notes": ["By their coarse meshes of k-points, the list's energies can be several meV off.", "The lowest calculated mixture of competing phases rests on the fitted energy of Ni, with which that metal's compounds are usually off by 0.1 eV for each of its atoms, and seldom by over 0.3. Alloys and other metal-rich compounds of Ni are left out in r²SCAN+U, and one of them might lower the mixture.", "The pairs that F bridges at over 140° are Ni–F–V at 4.14 Å (180°).", "This is the lowest state found from eight collinear starts. The list's distances and energies, per Ni or V atom, are from rougher runs with fewer k-points, on the structure relaxed from parallel spins. With the two compared states relaxed and with the full k-points, the best other state of short period (spins opposed in 1/3 of the pairs at 4.14 Å) lies 5.8 meV per Ni or V atom higher. An order that turns over less often, as with two layers up and two down, or unevenly, as with one spin in four, lies closer to parallel spins, at +2.8 meV per Ni or V atom with the full k-points, but isn't counted as the best other state. At least one more order whose period is longer than the shortest in its direction lies closer too, and isn't counted either. The list leaves out further states, from +8.5 up."]}}